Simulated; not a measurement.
{"material": "CaAu₅ on 4H-SiC(000-1)", "family": "contacts to silicon carbide", "design": {"semiconductor": "4H-SiC", "face": "(000-1)", "contact": "CaAu5"}, "name": "CaAu₅ on 4H-SiC(000-1)", "semiconductor": "4H-SiC", "semiconductor_face": "(000-1)", "contact": "CaAu5", "contact_structure": "relaxed from COD 1510549", "contact_space_group": "F-43m", "spin": "none, so any magnetic order is left out", "terminating_element": null, "segregated_element": null, "method": "Periodic cells of alternating semiconductor and contact, each with two interfaces and its own orientation of the contact, which takes the strain. The learned potential PET-MAD chose each cell's endings and arrangement. Our DFT code then relaxed all but the semiconductor's middle in r²SCAN (PAW, 480 eV). A barrier joins r²SCAN's Fermi level to the bulk's HSE06 band edges through the electrostatic potential in that middle, with spin–orbit coupling in the valence edge. It is the named face's, and the interface energy is the mean of that face's and the opposite one's. The interface energy is against the bulk semiconductor and the strained contact, whose strain energy is the learned potential's, at the chemical potentials given, which are in the middle of any range that is left free, and against the pure element for any added atoms. That with no reservoir has each cell at the potentials that favour it least, of those that the two crystals allow. A relaxation has settled once its forces are under 0.12 eV/Å and the next step promises under 0.03 eV, or once they are under 0.35 eV/Å and two steps have gained under 0.03 eV.", "check_against_measurements": {"summary": "This method failed its comparison with measurements on such contacts. Against 8 published barriers of cleanly laid or reacted contacts on bare 6H-SiC, it was 0.39 eV off (root mean square), and 0.18 eV too high on average. Seven more, on oxygen-covered 3C-SiC, were 0.71 eV too low. Over all 15, the difference between two contacts was 0.51 eV off, which is worse than the 0.41 eV of predicting none, and had the right sign in only 12 of 23 pairs that differ by 0.2 eV or more. Most compounds, and interface energies, are unchecked. The calculated gaps are 0.11 to 0.14 eV under the measured ones in Hara's thesis (Kyoto University). So these values are this method's, and aren't known to be a real contact's.", "properties": {}}, "notes": ["with one cell, the barrier is that of the arrangement found, and another search could give a different one", "on this polar face the barrier is rough, as the potential's slope in the semiconductor's middle is followed in a straight line to the face", "every interface is clean and at 0 K; the search lets the outer 3 to 4 Å of each crystal mix, which for a reactive metal can take up most or all of the contact, as that may be only 11 Å thick", "the search is short and can miss the lowest arrangement, and the barriers have no image lowering or band bending", "the k-mesh is shifted to leave out the zone's centre, so states at a band's very edge aren't sampled; a negative barrier means that the Fermi level lies in the band, and its size is rough", "VASP supplied the band edges' small steps from the k-mesh to the true extrema, and the spin–orbit shift", "the search could add or remove outer atoms, so the element that meets the contact needn't be the one that usually ends this face"], "electron_barrier_eV": 1.0, "hole_barrier_eV": 2.14, "hse06_band_gap_eV": 3.14, "interface_energy_J_per_m2": 1.36, "interface_energy_with_no_reservoir_J_per_m2": 1.97, "values_are": "means over the cells", "cells_without_a_result": 0, "barrier_standard_error_eV": 0.27, "barrier_standard_error_is": "from the 0.27 eV by which such a contact's cells usually scatter", "chemical_potentials_against_the_elements_eV": {"Si": -0.36, "C": -0.36, "Ca": -1.34, "Au": -0.27}, "cells": [{"contact_face": "(111)", "contact_strains_percent": [-3.4, -3.4], "area_angstrom2": 24.6, "formula": "C27Au17Ca4Si30", "electron_barrier_eV": 1.0, "hole_barrier_eV": 2.14, "interface_energy_J_per_m2": 1.36, "rough_electron_barrier_at_the_opposite_face_eV": 1.93, "k_mesh": [6, 6, 1], "largest_force_eV_per_angstrom": 0.118, "relaxation_settled": true, "thickest_mixed_layer_angstrom": 0.0, "contact_atoms": 21, "contact_atoms_over_3.6_angstrom_from_the_semiconductors": 15, "structure_from_the_learned_potential": {"lattice_angstrom": [[4.614, 2.664, 0.0], [-4.614, 2.664, 0.0], [0.065, 1.844, 41.372]], "species": ["Au", "Au", "Au", "Ca", "Au", "Au", "Si", "Si", "Si", "C", "C", "C", "Si", "Si", "Si", "C", "C", "C", "Si", "Si", "Si", "C", "C", "C", "Si", "Si", "Si", "C", "C", "C", "Si", "Si", "Si", "C", "C", "C", "Si", "Si", "Si", "C", "C", "C", "Si", "Si", "Si", "C", "C", "C", "Si", "Si", "Si", "C", "C", "C", "Si", "Si", "Si", "C", "C", "C", "Si", "Si", "Si", "Au", "Au", "Ca", "Au", "Au", "Au", "Au", "Au", "Ca", "Au", "Au", "Au", "Au", "Au", "Ca"], "cartesian_positions_angstrom": [[-3.138, 2.589, -15.388], [-0.815, 1.254, -15.39], [-0.822, 3.932, -15.391], [1.506, 2.63, -13.456], [-0.017, 5.311, -12.84], [-1.552, 2.648, -12.802], [0.001, 5.33, -10.424], [-1.536, 2.668, -10.397], [1.541, 2.67, -10.408], [-3.076, 3.549, -9.768], [-0.004, 3.56, -9.765], [-1.53, 0.894, -9.764], [-3.076, 3.554, -7.875], [0.001, 3.555, -7.874], [3.078, 3.554, -7.873], [1.539, 4.441, -7.254], [0.002, 1.78, -7.254], [-1.54, 4.442, -7.254], [0.002, 1.777, -5.355], [1.539, 4.44, -5.355], [-1.537, 4.441, -5.355], [1.539, 0.888, -4.723], [-1.537, 0.889, -4.723], [0.001, 3.552, -4.723], [1.538, 0.888, -2.832], [-1.538, 0.888, -2.832], [0.0, 3.552, -2.832], [-1.538, 2.664, -2.209], [0.0, 0.0, -2.209], [1.538, 2.664, -2.209], [-1.538, 2.664, -0.315], [0.0, 0.0, -0.315], [1.538, 2.664, -0.315], [1.538, 0.888, 0.315], [-1.538, 0.888, 0.315], [0.0, 3.552, 0.315], [1.538, 0.888, 2.203], [-1.538, 0.888, 2.203], [0.0, 3.552, 2.203], [0.0, 1.776, 2.826], [1.538, 4.44, 2.826], [-1.538, 4.44, 2.826], [-0.0, 1.775, 4.719], [1.539, 4.44, 4.719], [-1.537, 4.44, 4.719], [1.538, 0.888, 5.355], [-1.538, 0.887, 5.357], [0.0, 3.551, 5.354], [-0.002, 3.548, 7.235], [-1.538, 0.883, 7.237], [1.537, 0.885, 7.236], [0.002, -0.004, 7.872], [-1.539, 2.658, 7.872], [1.535, 2.661, 7.872], [-1.538, 2.656, 9.758], [-4.61, 2.662, 9.759], [1.534, 2.662, 9.759], [-3.076, 3.548, 10.392], [-0.001, 3.546, 10.39], [-1.538, 0.884, 10.39], [-0.289, 3.714, 12.248], [-2.787, 3.713, 12.249], [3.08, 3.218, 12.248], [-3.076, 1.774, 13.774], [0.004, 1.774, 13.801], [3.074, 1.774, 15.002], [0.765, 3.098, 16.49], [-1.53, 1.772, 16.489], [0.766, 0.447, 16.501], [-1.533, 4.434, 18.275], [1.549, 4.426, 18.846], [0.009, 1.77, 19.422], [-2.297, 3.108, 21.199], [2.324, 3.101, 21.208], [0.007, 4.43, 21.205], [0.009, 1.772, 22.958], [-1.526, 4.43, 23.584], [1.55, 4.436, 23.951]]}, "structure_relaxed_in_r2scan": {"lattice_angstrom": [[4.614, 2.664, 0.0], [-4.614, 2.664, 0.0], [0.05, 1.816, 41.305]], "species": ["Au", "Au", "Au", "Ca", "Au", "Au", "Si", "Si", "Si", "C", "C", "C", "Si", "Si", "Si", "C", "C", "C", "Si", "Si", "Si", "C", "C", "C", "Si", "Si", "Si", "C", "C", "C", "Si", "Si", "Si", "C", "C", "C", "Si", "Si", "Si", "C", "C", "C", "Si", "Si", "Si", "C", "C", "C", "Si", "Si", "Si", "C", "C", "C", "Si", "Si", "Si", "C", "C", "C", "Si", "Si", "Si", "Au", "Au", "Ca", "Au", "Au", "Au", "Au", "Au", "Ca", "Au", "Au", "Au", "Au", "Au", "Ca"], "cartesian_positions_angstrom": [[-3.114, 2.631, -15.364], [-0.796, 1.29, -15.377], [-0.794, 3.966, -15.372], [1.516, 2.625, -13.4], [-0.018, 5.293, -12.828], [-1.557, 2.631, -12.802], [-0.006, 5.325, -10.424], [-1.541, 2.661, -10.404], [1.534, 2.662, -10.38], [-3.081, 3.538, -9.768], [-0.013, 3.558, -9.764], [-1.531, 0.892, -9.764], [-3.078, 3.55, -7.878], [-0.002, 3.553, -7.877], [3.075, 3.552, -7.876], [1.537, 4.438, -7.245], [0.0, 1.777, -7.246], [-1.542, 4.44, -7.246], [-0.0, 1.776, -5.356], [1.537, 4.438, -5.355], [-1.54, 4.439, -5.356], [1.537, 0.887, -4.717], [-1.538, 0.887, -4.717], [-0.001, 3.552, -4.717], [1.538, 0.888, -2.832], [-1.538, 0.888, -2.832], [0.0, 3.552, -2.832], [-1.538, 2.664, -2.209], [0.0, 0.0, -2.209], [1.538, 2.664, -2.209], [-1.538, 2.664, -0.315], [0.0, 0.0, -0.315], [1.538, 2.664, -0.315], [1.538, 0.888, 0.315], [-1.538, 0.888, 0.315], [0.0, 3.552, 0.315], [1.538, 0.888, 2.203], [-1.538, 0.888, 2.203], [0.0, 3.552, 2.203], [0.0, 1.776, 2.826], [1.538, 4.44, 2.826], [-1.538, 4.44, 2.826], [-0.0, 1.775, 4.72], [1.538, 4.439, 4.72], [-1.538, 4.439, 4.72], [1.538, 0.888, 5.357], [-1.538, 0.886, 5.358], [0.0, 3.551, 5.357], [0.001, 3.552, 7.244], [-1.537, 0.887, 7.244], [1.539, 0.888, 7.244], [0.003, -0.0, 7.875], [-1.537, 2.662, 7.87], [1.537, 2.664, 7.874], [-1.536, 2.66, 9.764], [-4.606, 2.667, 9.771], [1.535, 2.668, 9.77], [-3.071, 3.555, 10.397], [-0.002, 3.551, 10.398], [-1.534, 0.889, 10.395], [-0.295, 3.683, 12.261], [-2.779, 3.691, 12.26], [3.072, 3.269, 12.265], [-3.104, 1.767, 13.803], [0.02, 1.763, 13.83], [3.077, 1.771, 14.992], [0.767, 3.099, 16.462], [-1.528, 1.764, 16.468], [0.776, 0.444, 16.471], [-1.522, 4.436, 18.228], [1.543, 4.428, 18.821], [0.004, 1.77, 19.379], [-2.307, 3.109, 21.177], [2.314, 3.103, 21.18], [-0.005, 4.431, 21.16], [0.011, 1.774, 22.867], [-1.529, 4.438, 23.532], [1.545, 4.439, 23.978]]}}], "notes_on_the_results": {"notes": ["the search could add or remove atoms at the chemical potentials given, as if from a reservoir, and the interface energy includes what that gained; had the two crystals been their only source, with pure elements left over, the same cells would give 1.97 J/m², or less if those elements reacted in turn"]}, "run_times": ["structure search with the learned potential PET-MAD (78 atoms): 501 s on 16 vCPUs (AMD EPYC).", "r²SCAN relaxation in our DFT code (78 atoms): 84 s on 16 vCPUs (AMD EPYC).", "r²SCAN single point in our DFT code (78 atoms): 281 s on 16 vCPUs (AMD EPYC)."]}